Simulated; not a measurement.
{"material": "amorphous SiO₂/largely crystalline HfO₂ with an oxide layer of 50% Ga and 50% Tc", "family": "dipole layers between amorphous silica and largely crystalline hafnia", "design": {"dopant": "Ga", "codopant": "Tc", "share": 50}, "added_cations_1e14_per_cm2": {"Ga": 3.63, "Tc": 3.63}, "method": "Learned potentials made this structure. NEP89 quenched the two films, and PET-MAD relaxed them, and then, with every mass set to 25 u, melted the middle of the stack at 5000 K, held it at 3200 K for 4.5 ps, cooled it to 1400 K in 9 ps and then to 100 K, and relaxed it. r²SCAN at 500 eV (PAW, Γ point, dipole correction) then relaxed it for up to 12 steps, towards 0.12 eV/Å. Atoms tagged 0 stayed where the potentials put them, and those tagged 2 moved as one body. The undoped stacks' and crystalline oxides' values were calculated beforehand in the DFT code, with the same PAW files. A threshold shift is the vacuum step of a blank, which is the same stack with a layer of HfO₂, less this stack's. In trials with Tc alone, no chain of bonds joined the silica to the hafnia in 8 of 11 cells. The shift of such a cell is that of two separate faces with the oxide between them, and not of a bonded gate stack.", "check_against_measurements": "This method missed its check: for six elements, differences between mean shifts were 0.32 V off, where 0.25 was allowed and predicting no change gives 0.44. That supports a large change's direction, and not its size. The other quantities are unchecked. No measured shift was compared for Ga. No measured shift was compared for Tc.", "limits": "There is no silicon channel, gate metal or fixed charge, and the layer was put at the interface by hand. The potentials have no explicit long-range electrostatics. PET-MAD's energies favour large dipoles more than r²SCAN's do, so it probably exaggerates differences between layers. The slab's free faces can set its gap. The melt's height is fixed by an assumed volume for each oxide, which the added thickness mostly repeats.", "note": "This is one small glass. Its step scatters from glass to glass by 0.6 to 1.2 V, depending on the layer, so only the mean of many is a prediction. A state's shares are as the DFT code divides it among the atoms, and another division would give other shares.", "zero_of_the_shifts": "The blank only adds HfO₂ to HfO₂, which should shift nothing, yet its vacuum step lies 0.26 ± 0.05 V from that of the stack with no layer, for an unknown cause. So the zero of these shifts is unsure by about that much, and those from the blank were mostly more negative than the measured ones. This layer's mean shift is negative from the blank and positive from the stack with no layer, so the calculation doesn't show which way it moves a threshold.", "threshold_shift_of_all_cells_V": {"mean": -0.066, "standard_error": 0.079, "cells": 108, "mean_from_the_stack_with_no_layer": 0.228}, "r2SCAN": {"vacuum_step_hafnia_less_silica_eV": -2.112, "slab_gap_eV": 0.853, "highest_filled_state_shares": {"Si": 0.04, "O": 0.94, "Hf": 0.0, "Tc": 0.01, "Ga": 0.01}, "lowest_empty_state_shares": {"Si": 0.0, "O": 0.48, "Hf": 0.01, "Tc": 0.5, "Ga": 0.01}, "threshold_shift_V": 0.09, "largest_force_left_eV_per_angstrom": 1.631, "dopants": {"Ga": {"effective_coordination_number": 4.35, "oxygen_bond_angstrom": 1.907, "share_of_its_oxygens_on_Si": 0.29, "share_of_its_oxygens_on_Hf": 0.65}, "Tc": {"effective_coordination_number": 3.84, "oxygen_bond_angstrom": 1.724, "share_of_its_oxygens_on_Si": 0.0, "share_of_its_oxygens_on_Hf": 0.33}}, "Si_O_Si_bridges": 45, "oxygens_on_one_Si": 6, "O_O_bonds": 0}, "structure_from_the_learned_potentials": {"cell_angstrom": [10.5, 10.5, 30.0], "elements": "Si O O Si O O Si O O O O O O O O O O O Si Si O Si O O O O Si Si O O Si O O Si Si O Si O Si Si O O O O Si Si O O O O O O O Si Si O O O Si Si Si O O Si O O O Si O O O Si O Hf Hf O Hf O O O Hf O O Hf O O O O O O Hf Hf Hf O O O O Hf O Hf Hf O O Hf Hf O O Hf O Hf Hf O Hf O Hf O Hf O O O O O Hf O O Hf O O O Hf O O O O O O O O O O O Hf O Hf O O O Tc O Tc O O O O O O O O Ga Tc O Ga O O Ga O Ga O O Tc O O", "tags": "1101100101110010011011110110010001000101000001111001001000110110100010101112221221122122211212112222111212211222211211112211221211212112212211121111111111111111111111111111", "positions_angstrom": [[3.198, 8.234, 10.254], [3.738, 8.283, 11.746], [6.627, 9.704, 5.251], [9.942, 0.958, 11.064], [6.446, 5.822, 12.236], [6.718, 4.893, 7.445], [4.509, 2.993, 8.158], [5.896, 2.901, 8.973], [7.6, 8.615, 7.542], [10.232, 3.805, 12.362], [2.234, 5.65, 14.755], [7.276, 9.806, 9.808], [5.556, 5.339, 5.107], [1.045, 4.351, 5.768], [3.934, 9.556, 9.585], [8.348, 3.036, 8.108], [1.243, 9.675, 5.382], [7.489, 4.644, 10.065], [10.378, 5.24, 11.573], [0.204, 8.68, 6.158], [1.578, 8.294, 10.029], [7.232, 10.066, 11.438], [2.16, 3.471, 13.239], [9.354, 8.121, 9.61], [4.457, 6.346, 7.227], [5.804, 0.106, 12.012], [2.425, 5.124, 13.244], [7.862, 9.688, 6.327], [9.864, 2.401, 6.071], [0.085, 4.852, 9.979], [4.021, 10.445, 8.267], [7.293, 3.114, 5.66], [2.915, 6.08, 5.134], [0.49, 3.307, 9.648], [3.371, 5.82, 8.29], [4.822, 3.277, 6.578], [7.117, 3.914, 8.688], [0.079, 10.351, 10.085], [1.555, 5.878, 6.024], [5.342, 6.048, 13.444], [3.652, 4.265, 8.707], [3.831, 10.454, 5.147], [1.917, 5.953, 7.605], [3.85, 1.557, 8.357], [6.113, 4.17, 6.106], [1.062, 2.84, 12.231], [3.561, 6.799, 9.551], [9.01, 6.098, 11.65], [3.956, 5.407, 12.815], [1.891, 1.73, 6.0], [5.171, 9.845, 7.286], [1.692, 2.975, 10.712], [8.015, 0.734, 6.816], [0.844, 2.901, 6.504], [7.491, 5.997, 11.002], [9.223, 9.119, 5.65], [2.683, 10.059, 7.432], [0.941, 3.118, 8.118], [0.244, 8.912, 9.38], [7.801, 8.404, 9.173], [2.395, 0.167, 5.945], [1.277, 5.813, 12.252], [8.529, 0.535, 11.72], [8.362, 2.306, 6.637], [0.479, 1.32, 12.316], [4.749, 7.971, 5.228], [0.517, 7.113, 5.766], [4.431, 6.442, 5.613], [7.075, 7.116, 9.862], [0.293, 8.938, 7.765], [9.822, 2.263, 10.1], [5.069, 9.499, 5.686], [4.61, 8.846, 19.234], [6.539, 2.156, 20.748], [5.805, 5.479, 16.901], [3.739, 9.075, 23.073], [4.857, 7.326, 23.362], [6.222, 0.323, 24.834], [2.392, 3.784, 20.81], [3.738, 5.58, 23.074], [4.854, 0.325, 23.359], [6.943, 7.05, 17.33], [5.051, 0.33, 21.106], [7.52, 9.069, 24.463], [3.739, 2.077, 23.072], [10.357, 7.26, 21.306], [8.99, 5.572, 23.074], [6.266, 2.069, 22.876], [8.664, 0.319, 24.885], [7.617, 0.312, 20.998], [8.941, 0.391, 19.468], [2.272, 9.073, 24.467], [1.409, 5.612, 20.805], [3.415, 3.827, 24.886], [7.016, 9.592, 18.821], [5.118, 3.838, 21.178], [8.664, 3.818, 24.884], [4.854, 3.828, 23.36], [8.669, 7.321, 24.891], [7.517, 2.068, 24.46], [3.958, 0.524, 19.356], [1.576, 6.3, 17.216], [2.328, 0.11, 20.545], [2.269, 2.075, 24.462], [5.819, 8.587, 17.434], [0.973, 3.826, 24.836], [8.991, 9.069, 23.073], [0.904, 9.065, 20.743], [9.688, 8.947, 19.552], [10.108, 7.321, 23.365], [10.104, 3.82, 23.36], [1.02, 9.064, 22.882], [7.519, 5.57, 24.463], [10.341, 0.336, 21.213], [6.405, 9.103, 20.704], [3.421, 7.328, 24.893], [1.312, 2.007, 20.663], [4.401, 7.083, 16.858], [5.214, 2.123, 19.206], [7.593, 7.471, 20.767], [6.268, 9.067, 22.878], [6.227, 7.321, 24.836], [3.929, 3.873, 19.355], [2.292, 7.577, 21.019], [6.223, 3.824, 24.834], [2.269, 5.576, 24.466], [1.437, 8.731, 15.805], [1.016, 2.069, 22.878], [7.924, 2.195, 19.212], [9.232, 3.826, 19.625], [6.267, 5.571, 22.878], [3.064, 5.768, 19.485], [1.017, 5.569, 22.88], [10.424, 3.764, 21.235], [7.342, 4.022, 16.664], [3.415, 0.327, 24.884], [8.989, 2.068, 23.07], [9.957, 3.862, 17.448], [0.978, 7.32, 24.841], [0.973, 0.325, 24.835], [0.084, 5.636, 19.376], [6.619, 5.551, 20.714], [3.974, 4.423, 17.232], [10.105, 0.32, 23.361], [6.524, 1.55, 15.417], [7.221, 8.612, 12.159], [9.769, 7.793, 17.202], [8.951, 3.775, 16.059], [4.404, 10.37, 14.433], [0.95, 7.921, 17.184], [8.17, 5.553, 19.332], [4.486, 0.075, 17.248], [5.621, 5.148, 19.019], [8.923, 0.265, 17.234], [10.392, 1.953, 19.286], [5.163, 7.238, 21.206], [5.639, 5.306, 14.891], [3.841, 2.223, 15.582], [5.32, 8.826, 12.51], [8.1, 0.363, 15.698], [1.595, 8.747, 18.608], [3.117, 5.763, 16.284], [2.731, 2.095, 19.049], [6.745, 9.671, 16.006], [3.772, 7.363, 19.993], [5.236, 7.604, 13.863], [9.192, 7.08, 19.791], [7.706, 3.828, 21.089], [8.905, 10.146, 14.454], [4.842, 0.907, 15.666], [9.009, 2.176, 15.348], [9.41, 4.936, 14.961]]}, "structure_after_r2SCAN": {"cell_angstrom": [10.5, 10.5, 30.0], "elements": "Si O O Si O O Si O O O O O O O O O O O Si Si O Si O O O O Si Si O O Si O O Si Si O Si O Si Si O O O O Si Si O O O O O O O Si Si O O O Si Si Si O O Si O O O Si O O O Si O Hf Hf O Hf O O O Hf O O Hf O O O O O O Hf Hf Hf O O O O Hf O Hf Hf O O Hf Hf O O Hf O Hf Hf O Hf O Hf O Hf O O O O O Hf O O Hf O O O Hf O O O O O O O O O O O Hf O Hf O O O Tc O Tc O O O O O O O O Ga Tc O Ga O O Ga O Ga O O Tc O O", "tags": "1101100101110010011011110110010001000101000001111001001000110110100010101112221221122122211212112222111212211222211211112211221211212112212211121111111111111111111111111111", "positions_angstrom": [[3.24, 8.226, 10.253], [3.89, 8.268, 11.722], [6.627, 9.704, 5.251], [10.054, 0.9, 10.986], [6.103, 5.868, 11.988], [6.718, 4.893, 7.445], [4.509, 2.993, 8.158], [5.897, 2.892, 8.97], [7.6, 8.615, 7.542], [10.064, 3.764, 12.315], [1.803, 5.655, 14.671], [7.118, 9.754, 9.913], [5.556, 5.339, 5.107], [1.045, 4.351, 5.768], [3.927, 9.576, 9.603], [8.348, 3.036, 8.108], [1.243, 9.675, 5.382], [7.426, 4.629, 10.077], [10.124, 5.207, 11.514], [0.204, 8.68, 6.158], [1.604, 8.257, 10.064], [7.381, 9.876, 11.538], [2.009, 3.54, 13.181], [9.324, 8.27, 9.674], [4.457, 6.346, 7.227], [6.269, 0.01, 12.67], [2.101, 5.196, 13.174], [7.862, 9.688, 6.327], [9.864, 2.401, 6.071], [-0.159, 4.826, 9.926], [4.021, 10.445, 8.267], [7.293, 3.114, 5.66], [2.915, 6.08, 5.134], [0.38, 3.322, 9.595], [3.371, 5.82, 8.29], [4.822, 3.277, 6.578], [7.117, 3.914, 8.688], [0.288, 10.39, 9.997], [1.555, 5.878, 6.024], [5.058, 5.908, 13.235], [3.652, 4.265, 8.707], [3.831, 10.454, 5.147], [1.917, 5.953, 7.605], [3.85, 1.557, 8.357], [6.113, 4.17, 6.106], [0.957, 2.875, 12.174], [3.587, 6.796, 9.556], [8.782, 6.081, 11.668], [3.568, 5.604, 12.652], [1.891, 1.73, 6.0], [5.171, 9.845, 7.286], [1.582, 3.086, 10.676], [8.015, 0.734, 6.816], [0.844, 2.901, 6.504], [7.32, 6.027, 10.916], [9.223, 9.119, 5.65], [2.683, 10.059, 7.432], [0.941, 3.118, 8.118], [0.296, 8.908, 9.37], [7.766, 8.436, 9.158], [2.395, 0.167, 5.945], [0.975, 5.858, 12.17], [8.71, 0.3, 11.617], [8.362, 2.306, 6.637], [0.505, 1.321, 12.273], [4.749, 7.971, 5.228], [0.517, 7.113, 5.766], [4.431, 6.442, 5.613], [7.048, 7.096, 9.713], [0.293, 8.938, 7.765], [9.782, 2.206, 10.068], [5.069, 9.499, 5.686], [4.122, 8.404, 18.421], [5.868, 1.578, 19.9], [5.185, 4.976, 16.348], [3.088, 8.502, 22.205], [4.205, 6.754, 22.494], [5.57, -0.249, 23.966], [1.746, 3.317, 20.023], [3.086, 5.007, 22.206], [4.203, -0.247, 22.491], [6.342, 6.596, 16.551], [4.435, -0.226, 20.285], [6.868, 8.496, 23.595], [3.088, 1.505, 22.204], [9.77, 6.701, 20.399], [8.338, 5.0, 22.206], [5.614, 1.497, 22.008], [8.013, -0.253, 24.017], [7.003, -0.28, 20.114], [8.28, -0.165, 18.572], [1.62, 8.501, 23.599], [0.762, 5.116, 19.883], [2.764, 3.254, 24.018], [6.522, 9.074, 17.881], [4.467, 3.212, 20.372], [8.012, 3.245, 24.016], [4.202, 3.255, 22.492], [8.017, 6.748, 24.023], [6.865, 1.496, 23.592], [3.193, -0.063, 18.608], [0.816, 6.669, 16.751], [1.703, -0.324, 19.991], [1.617, 1.503, 23.594], [5.246, 8.138, 16.519], [0.321, 3.253, 23.968], [8.339, 8.496, 22.205], [0.35, 8.578, 19.902], [9.3, 8.346, 18.485], [9.457, 6.748, 22.497], [9.453, 3.248, 22.492], [0.368, 8.492, 22.014], [6.868, 4.997, 23.595], [9.651, -0.238, 20.3], [5.773, 8.582, 19.832], [2.769, 6.755, 24.025], [0.624, 1.509, 19.838], [3.756, 6.569, 16.682], [4.519, 1.523, 18.374], [7.012, 6.995, 19.919], [5.616, 8.494, 22.01], [5.576, 6.748, 23.968], [3.282, 3.244, 18.617], [1.714, 7.105, 19.805], [5.571, 3.251, 23.966], [1.617, 5.003, 23.598], [1.792, 8.701, 15.04], [0.364, 1.497, 22.01], [7.261, 1.616, 18.401], [8.569, 3.25, 18.775], [5.615, 4.998, 22.01], [2.313, 5.191, 18.392], [0.365, 4.997, 22.012], [9.743, 3.172, 20.38], [6.785, 3.534, 16.34], [2.763, -0.246, 24.016], [8.337, 1.496, 22.202], [9.45, 3.156, 16.221], [0.326, 6.748, 23.973], [0.322, -0.247, 23.967], [-0.505, 4.889, 18.447], [6.061, 5.058, 19.946], [3.374, 3.852, 16.532], [9.453, -0.253, 22.492], [5.392, 1.488, 15.053], [7.196, 8.354, 12.09], [9.697, 8.772, 15.9], [8.108, 3.436, 15.197], [3.745, 10.223, 13.643], [0.747, 8.344, 16.3], [7.59, 5.057, 18.526], [3.791, -0.454, 16.496], [4.974, 4.602, 18.367], [7.906, 0.388, 16.216], [9.728, 1.424, 18.396], [4.498, 6.638, 20.286], [5.384, 4.808, 14.379], [2.508, 1.652, 15.18], [5.409, 8.667, 12.646], [7.242, 0.226, 14.634], [1.337, 9.211, 17.736], [2.265, 5.384, 16.395], [2.038, 1.567, 18.3], [6.087, 9.473, 15.103], [3.274, 6.742, 18.858], [5.112, 7.39, 13.996], [8.599, 6.59, 18.885], [7.064, 3.274, 20.213], [8.467, 9.889, 13.874], [3.856, 0.637, 15.073], [7.837, 2.055, 14.094], [8.31, 4.857, 14.362]]}, "run_times": ["melt and quench of 2 cells with the learned potential PET-MAD, 64 runs (172 atoms): 3,094 to 6,171 s each on 4 vCPUs (AMD EPYC, Intel Xeon).", "r²SCAN relaxation, 128 runs (172 atoms): 133 to 1,219 s each on 16 vCPUs (AMD EPYC, Intel Xeon).", "HSE06 single point, 4 runs (172 atoms): 680 to 1,584 s each on 16 vCPUs (AMD EPYC, Intel Xeon)."]}